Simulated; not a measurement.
{"series": "On SnF₄(001), Al(CH₃)₂L hands one L to one Sn atom, and leaves with one of the surface's halogen atoms", "what_changes": "the ligand L", "about": "These values are gathered from the members' own records, and the series may have further members that aren't given here. A pair of members is compared in the methods that have both. The methods disagree on it if two put it in opposite orders, each by more than any stated margin, and it's otherwise too close to tell if one is within that margin. Signs are counted likewise. A percentage is null where the mean size is within the margin. Agreement between methods doesn't show that they're right.", "quantities": [{"quantity": "the barrier from the lowest earlier minimum on the surface to the saddle, in eV", "methods_and_checks": ["A model of a step in thermal atomic layer etching. Materials and reagents are varied systematically, so this pair needn't be a known or workable etch. A star marks what is bound to the surface. Each gas is the one written molecule, though some would condense or form dimers, as those of Al and Ga do strongly. Plane-wave PAW DFT on slabs in the DFT code, with no zero-point terms. A learned potential proposed the structures, r²SCAN+rVV10 converged them, and any other method is a single point on those. This sort missed our check against the temperatures at which chlorosilanes begin to exchange Cl for F on fluoride powders, which tests only an order. Over 14 cases, the path's highest point over the free reagent in r²SCAN+rVV10 put 16 of 22 like pairs (73%) in the measured order, where the mark was 75% and chance gives 50%. No other reagent or sort of surface was tested. Si(CH₃)₄, which doesn't react, lay above SiCl₄ on 5 of the 5 fluorides that have both values, where the mark was 5 of 6. No single step's measured barrier was found. RPBE has no dispersion term, so can put a state that dispersion binds, as it does a large adsorbed molecule, far too high. The methods' agreement is therefore also counted without it. A search with twice the effort and another seed led DFT to a highest saddle or a product over 0.1 eV lower in 8 of 28 repeated cases (by up to 1.19 eV), and to another sort of outcome in 3. On bare oxides alone, it found a lower one in 4 of 7. "], "members": [{"member": "CH₃", "note": "F* + Al(CH₃)₃ → CH₃* + AlF(CH₃)₂. Al goes to a terminal F of the same Sn atom. The Al–F bond is already made at the path's start, and its forming may have a barrier. The gap all but closes on the way. Its own record lists a doubt.", "r²SCAN+rVV10": 0.29, "HSE06-D3(BJ)": 0.27, "rev-vdW-DF2": 0.44, "RPBE": 0.57}, {"member": "Cl", "note": "F* + AlCl(CH₃)₂ → Cl* + AlF(CH₃)₂. Al goes to a terminal F of the same Sn atom. The path starts after a move of one of the surface's F, whose barrier is unknown. In r²SCAN+rVV10 this path's own products lie 0.7 eV above the saddle. Its own record lists a doubt.", "r²SCAN+rVV10": 0.28, "HSE06-D3(BJ)": 0.32, "rev-vdW-DF2": 0.34, "RPBE": 0.59}], "agreement": {"margin": 0.03, "all methods but RPBE": {"on_each_member's_sign": {"agree": 2, "disagree": 0}, "on_each_pair's_order": {"agree": 0, "disagree": 1}}, "all methods": {"on_each_member's_sign": {"agree": 2, "disagree": 0}, "on_each_pair's_order": {"agree": 0, "disagree": 1}}, "HSE06-D3(BJ) against r²SCAN+rVV10": {"on_each_member's_sign": {"agree": 2, "disagree": 0}, "on_each_pair's_order": {"agree": 0, "disagree": 0, "too_close_to_tell": 1}, "mean_difference": 0.01, "mean_absolute_difference_as_percent_of_the_mean_size": 10.5, "mean_absolute_difference_in_changes_between_members_as_percent_of_their_mean_size": null}, "rev-vdW-DF2 against r²SCAN+rVV10": {"on_each_member's_sign": {"agree": 2, "disagree": 0}, "on_each_pair's_order": {"agree": 0, "disagree": 0, "too_close_to_tell": 1}, "mean_difference": 0.105, "mean_absolute_difference_as_percent_of_the_mean_size": 36.8, "mean_absolute_difference_in_changes_between_members_as_percent_of_their_mean_size": null}, "RPBE against r²SCAN+rVV10": {"on_each_member's_sign": {"agree": 2, "disagree": 0}, "on_each_pair's_order": {"agree": 0, "disagree": 0, "too_close_to_tell": 1}, "mean_difference": 0.295, "mean_absolute_difference_as_percent_of_the_mean_size": 103.5, "mean_absolute_difference_in_changes_between_members_as_percent_of_their_mean_size": null}}}, {"quantity": "the largest rise on the whole way from the reactants to the products, any desorption included, in eV", "methods_and_checks": ["A model of a step in thermal atomic layer etching. Materials and reagents are varied systematically, so this pair needn't be a known or workable etch. A star marks what is bound to the surface. Each gas is the one written molecule, though some would condense or form dimers, as those of Al and Ga do strongly. Plane-wave PAW DFT on slabs in the DFT code, with no zero-point terms. A learned potential proposed the structures, r²SCAN+rVV10 converged them, and any other method is a single point on those. This sort missed our check against the temperatures at which chlorosilanes begin to exchange Cl for F on fluoride powders, which tests only an order. Over 14 cases, the path's highest point over the free reagent in r²SCAN+rVV10 put 16 of 22 like pairs (73%) in the measured order, where the mark was 75% and chance gives 50%. No other reagent or sort of surface was tested. Si(CH₃)₄, which doesn't react, lay above SiCl₄ on 5 of the 5 fluorides that have both values, where the mark was 5 of 6. No single step's measured barrier was found. RPBE has no dispersion term, so can put a state that dispersion binds, as it does a large adsorbed molecule, far too high. The methods' agreement is therefore also counted without it. A search with twice the effort and another seed led DFT to a highest saddle or a product over 0.1 eV lower in 8 of 28 repeated cases (by up to 1.19 eV), and to another sort of outcome in 3. On bare oxides alone, it found a lower one in 4 of 7. "], "members": [{"member": "CH₃", "note": "F* + Al(CH₃)₃ → CH₃* + AlF(CH₃)₂. Al goes to a terminal F of the same Sn atom. The Al–F bond is already made at the path's start, and its forming may have a barrier. The gap all but closes on the way. Its own record lists a doubt.", "r²SCAN+rVV10": 1.09, "HSE06-D3(BJ)": 0.91, "rev-vdW-DF2": 0.9, "RPBE": 0.83}, {"member": "Cl", "note": "F* + AlCl(CH₃)₂ → Cl* + AlF(CH₃)₂. Al goes to a terminal F of the same Sn atom. The path starts after a move of one of the surface's F, whose barrier is unknown. In r²SCAN+rVV10 this path's own products lie 0.7 eV above the saddle. Its own record lists a doubt.", "r²SCAN+rVV10": 1.25, "HSE06-D3(BJ)": 1.06, "rev-vdW-DF2": 1.02, "RPBE": 0.59}], "agreement": {"margin": 0.03, "all methods but RPBE": {"on_each_member's_sign": {"agree": 2, "disagree": 0}, "on_each_pair's_order": {"agree": 1, "disagree": 0}}, "all methods": {"on_each_member's_sign": {"agree": 2, "disagree": 0}, "on_each_pair's_order": {"agree": 0, "disagree": 1}}, "HSE06-D3(BJ) against r²SCAN+rVV10": {"on_each_member's_sign": {"agree": 2, "disagree": 0}, "on_each_pair's_order": {"agree": 1, "disagree": 0}, "mean_difference": -0.185, "mean_absolute_difference_as_percent_of_the_mean_size": 15.8, "mean_absolute_difference_in_changes_between_members_as_percent_of_their_mean_size": 6.2}, "rev-vdW-DF2 against r²SCAN+rVV10": {"on_each_member's_sign": {"agree": 2, "disagree": 0}, "on_each_pair's_order": {"agree": 1, "disagree": 0}, "mean_difference": -0.21, "mean_absolute_difference_as_percent_of_the_mean_size": 17.9, "mean_absolute_difference_in_changes_between_members_as_percent_of_their_mean_size": 25.0}, "RPBE against r²SCAN+rVV10": {"on_each_member's_sign": {"agree": 2, "disagree": 0}, "on_each_pair's_order": {"agree": 0, "disagree": 1}, "mean_difference": -0.46, "mean_absolute_difference_as_percent_of_the_mean_size": 39.3, "mean_absolute_difference_in_changes_between_members_as_percent_of_their_mean_size": 250.0}}}, {"quantity": "the saddle's energy from the gas, in eV", "methods_and_checks": ["A model of a step in thermal atomic layer etching. Materials and reagents are varied systematically, so this pair needn't be a known or workable etch. A star marks what is bound to the surface. Each gas is the one written molecule, though some would condense or form dimers, as those of Al and Ga do strongly. Plane-wave PAW DFT on slabs in the DFT code, with no zero-point terms. A learned potential proposed the structures, r²SCAN+rVV10 converged them, and any other method is a single point on those. This sort missed our check against the temperatures at which chlorosilanes begin to exchange Cl for F on fluoride powders, which tests only an order. Over 14 cases, the path's highest point over the free reagent in r²SCAN+rVV10 put 16 of 22 like pairs (73%) in the measured order, where the mark was 75% and chance gives 50%. No other reagent or sort of surface was tested. Si(CH₃)₄, which doesn't react, lay above SiCl₄ on 5 of the 5 fluorides that have both values, where the mark was 5 of 6. No single step's measured barrier was found. RPBE has no dispersion term, so can put a state that dispersion binds, as it does a large adsorbed molecule, far too high. The methods' agreement is therefore also counted without it. A search with twice the effort and another seed led DFT to a highest saddle or a product over 0.1 eV lower in 8 of 28 repeated cases (by up to 1.19 eV), and to another sort of outcome in 3. On bare oxides alone, it found a lower one in 4 of 7. "], "members": [{"member": "CH₃", "note": "F* + Al(CH₃)₃ → CH₃* + AlF(CH₃)₂. Al goes to a terminal F of the same Sn atom. The Al–F bond is already made at the path's start, and its forming may have a barrier. The gap all but closes on the way. Its own record lists a doubt.", "r²SCAN+rVV10": -0.46, "HSE06-D3(BJ)": -0.24, "rev-vdW-DF2": -0.24, "RPBE": 0.83}, {"member": "Cl", "note": "F* + AlCl(CH₃)₂ → Cl* + AlF(CH₃)₂. Al goes to a terminal F of the same Sn atom. The path starts after a move of one of the surface's F, whose barrier is unknown. In r²SCAN+rVV10 this path's own products lie 0.7 eV above the saddle. Its own record lists a doubt.", "r²SCAN+rVV10": -1.22, "HSE06-D3(BJ)": -1.0, "rev-vdW-DF2": -1.26, "RPBE": -0.37}], "agreement": {"margin": 0.03, "all methods but RPBE": {"on_each_member's_sign": {"agree": 2, "disagree": 0}, "on_each_pair's_order": {"agree": 1, "disagree": 0}}, "all methods": {"on_each_member's_sign": {"agree": 1, "disagree": 1}, "on_each_pair's_order": {"agree": 1, "disagree": 0}}, "HSE06-D3(BJ) against r²SCAN+rVV10": {"on_each_member's_sign": {"agree": 2, "disagree": 0}, "on_each_pair's_order": {"agree": 1, "disagree": 0}, "mean_difference": 0.22, "mean_absolute_difference_as_percent_of_the_mean_size": 26.2, "mean_absolute_difference_in_changes_between_members_as_percent_of_their_mean_size": 0.0}, "rev-vdW-DF2 against r²SCAN+rVV10": {"on_each_member's_sign": {"agree": 2, "disagree": 0}, "on_each_pair's_order": {"agree": 1, "disagree": 0}, "mean_difference": 0.09, "mean_absolute_difference_as_percent_of_the_mean_size": 15.5, "mean_absolute_difference_in_changes_between_members_as_percent_of_their_mean_size": 34.2}, "RPBE against r²SCAN+rVV10": {"on_each_member's_sign": {"agree": 1, "disagree": 1}, "on_each_pair's_order": {"agree": 1, "disagree": 0}, "mean_difference": 1.07, "mean_absolute_difference_as_percent_of_the_mean_size": 127.4, "mean_absolute_difference_in_changes_between_members_as_percent_of_their_mean_size": 57.9}}}, {"quantity": "the adsorption energy, in eV", "methods_and_checks": ["A model of a step in thermal atomic layer etching. Materials and reagents are varied systematically, so this pair needn't be a known or workable etch. A star marks what is bound to the surface. Each gas is the one written molecule, though some would condense or form dimers, as those of Al and Ga do strongly. Plane-wave PAW DFT on slabs in the DFT code, with no zero-point terms. A learned potential proposed the structures, r²SCAN+rVV10 converged them, and any other method is a single point on those. This sort missed our check against the temperatures at which chlorosilanes begin to exchange Cl for F on fluoride powders, which tests only an order. Over 14 cases, the path's highest point over the free reagent in r²SCAN+rVV10 put 16 of 22 like pairs (73%) in the measured order, where the mark was 75% and chance gives 50%. No other reagent or sort of surface was tested. Si(CH₃)₄, which doesn't react, lay above SiCl₄ on 5 of the 5 fluorides that have both values, where the mark was 5 of 6. No single step's measured barrier was found. RPBE has no dispersion term, so can put a state that dispersion binds, as it does a large adsorbed molecule, far too high. The methods' agreement is therefore also counted without it. A search with twice the effort and another seed led DFT to a highest saddle or a product over 0.1 eV lower in 8 of 28 repeated cases (by up to 1.19 eV), and to another sort of outcome in 3. On bare oxides alone, it found a lower one in 4 of 7. "], "members": [{"member": "CH₃", "note": "F* + Al(CH₃)₃ → CH₃* + AlF(CH₃)₂. The gas is bound as an adduct, by its Al to the surface's F. The gap all but closes on the way. Its own record lists a doubt.", "r²SCAN+rVV10": -0.76, "HSE06-D3(BJ)": -0.5, "rev-vdW-DF2": -0.67, "RPBE": 0.26}, {"member": "Cl", "note": "F* + AlCl(CH₃)₂ → Cl* + AlF(CH₃)₂. The gas is bound as an adduct, by its Al to the surface's F. A ligand has all but passed to the surface. Its own record lists a doubt.", "r²SCAN+rVV10": -1.49, "HSE06-D3(BJ)": -1.32, "rev-vdW-DF2": -1.59, "RPBE": -0.97}], "agreement": {"margin": 0.03, "all methods but RPBE": {"on_each_member's_sign": {"agree": 2, "disagree": 0}, "on_each_pair's_order": {"agree": 1, "disagree": 0}}, "all methods": {"on_each_member's_sign": {"agree": 1, "disagree": 1}, "on_each_pair's_order": {"agree": 1, "disagree": 0}}, "HSE06-D3(BJ) against r²SCAN+rVV10": {"on_each_member's_sign": {"agree": 2, "disagree": 0}, "on_each_pair's_order": {"agree": 1, "disagree": 0}, "mean_difference": 0.215, "mean_absolute_difference_as_percent_of_the_mean_size": 19.1, "mean_absolute_difference_in_changes_between_members_as_percent_of_their_mean_size": 12.3}, "rev-vdW-DF2 against r²SCAN+rVV10": {"on_each_member's_sign": {"agree": 2, "disagree": 0}, "on_each_pair's_order": {"agree": 1, "disagree": 0}, "mean_difference": -0.005, "mean_absolute_difference_as_percent_of_the_mean_size": 8.4, "mean_absolute_difference_in_changes_between_members_as_percent_of_their_mean_size": 26.0}, "RPBE against r²SCAN+rVV10": {"on_each_member's_sign": {"agree": 1, "disagree": 1}, "on_each_pair's_order": {"agree": 1, "disagree": 0}, "mean_difference": 0.77, "mean_absolute_difference_as_percent_of_the_mean_size": 68.4, "mean_absolute_difference_in_changes_between_members_as_percent_of_their_mean_size": 68.5}}}, {"quantity": "the reaction energy, in eV", "methods_and_checks": ["A model of a step in thermal atomic layer etching. Materials and reagents are varied systematically, so this pair needn't be a known or workable etch. A star marks what is bound to the surface. Each gas is the one written molecule, though some would condense or form dimers, as those of Al and Ga do strongly. Plane-wave PAW DFT on slabs in the DFT code, with no zero-point terms. A learned potential proposed the structures, r²SCAN+rVV10 converged them, and any other method is a single point on those. This sort missed our check against the temperatures at which chlorosilanes begin to exchange Cl for F on fluoride powders, which tests only an order. Over 14 cases, the path's highest point over the free reagent in r²SCAN+rVV10 put 16 of 22 like pairs (73%) in the measured order, where the mark was 75% and chance gives 50%. No other reagent or sort of surface was tested. Si(CH₃)₄, which doesn't react, lay above SiCl₄ on 5 of the 5 fluorides that have both values, where the mark was 5 of 6. No single step's measured barrier was found. RPBE has no dispersion term, so can put a state that dispersion binds, as it does a large adsorbed molecule, far too high. The methods' agreement is therefore also counted without it. A search with twice the effort and another seed led DFT to a highest saddle or a product over 0.1 eV lower in 8 of 28 repeated cases (by up to 1.19 eV), and to another sort of outcome in 3. On bare oxides alone, it found a lower one in 4 of 7. "], "members": [{"member": "CH₃", "note": "F* + Al(CH₃)₃ → CH₃* + AlF(CH₃)₂. The gap all but closes on the way. Its own record lists a doubt.", "r²SCAN+rVV10": -2.0, "HSE06-D3(BJ)": -2.07, "rev-vdW-DF2": -2.07, "RPBE": -1.84}, {"member": "Cl", "note": "F* + AlCl(CH₃)₂ → Cl* + AlF(CH₃)₂. Its own record lists a doubt.", "r²SCAN+rVV10": -0.51, "HSE06-D3(BJ)": -0.57, "rev-vdW-DF2": -0.57, "RPBE": -0.42}], "agreement": {"margin": 0.03, "all methods but RPBE": {"on_each_member's_sign": {"agree": 2, "disagree": 0}, "on_each_pair's_order": {"agree": 1, "disagree": 0}}, "all methods": {"on_each_member's_sign": {"agree": 2, "disagree": 0}, "on_each_pair's_order": {"agree": 1, "disagree": 0}}, "HSE06-D3(BJ) against r²SCAN+rVV10": {"on_each_member's_sign": {"agree": 2, "disagree": 0}, "on_each_pair's_order": {"agree": 1, "disagree": 0}, "mean_difference": -0.065, "mean_absolute_difference_as_percent_of_the_mean_size": 5.2, "mean_absolute_difference_in_changes_between_members_as_percent_of_their_mean_size": 0.7}, "rev-vdW-DF2 against r²SCAN+rVV10": {"on_each_member's_sign": {"agree": 2, "disagree": 0}, "on_each_pair's_order": {"agree": 1, "disagree": 0}, "mean_difference": -0.065, "mean_absolute_difference_as_percent_of_the_mean_size": 5.2, "mean_absolute_difference_in_changes_between_members_as_percent_of_their_mean_size": 0.7}, "RPBE against r²SCAN+rVV10": {"on_each_member's_sign": {"agree": 2, "disagree": 0}, "on_each_pair's_order": {"agree": 1, "disagree": 0}, "mean_difference": 0.125, "mean_absolute_difference_as_percent_of_the_mean_size": 10.0, "mean_absolute_difference_in_changes_between_members_as_percent_of_their_mean_size": 4.7}}}]}